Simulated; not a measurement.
{"formula": "NbNi6Ga", "space_group": "P4/mmm", "property": "orbital make-up of the electronic states", "method": {"name": "r²SCAN, with Löwdin's projections of the states", "program": "our DFT code", "known_error": "In our tests on 61 crystals, our DFT code and VASP agreed within 0.05 eV on a centre and 1 point on a share nine times in ten, but another choice of orbitals often changes a share by 10 to 60% of itself, and typically moves a centre by 0.1 eV, or by 0.3 for an early metal's d and 0.7 for a metal's p."}, "notes": ["Our DFT code projects the states on free atoms' orbitals, made orthogonal by Löwdin's method, and our own script averages over energy, so counts and shares are approximate.", "A shell's centre is the mean energy of the middle 80% of its filled states, over all its element's atoms, and its marks are the means around their 10% and 90% points. Its count includes its share of the bonds, so a formally empty shell has one too.", "Energies are from the Fermi level, and states are counted down to −12 eV, or −17 for Nb 4d, Ga 4s and Ga 4p. A shell may have gaps between its marks, so its centre is a mean and needn't be a level. Weight in a distant band can pull a mark far out, and the centre too.", "Densities of states are of both spins, and are converged to about 5%, except beside narrow peaks and in dips. Those at the Fermi level are averaged over about 0.1 eV, so beside a steep edge they take in its tail.", "The rest of the states lies in shells that aren't named, such as most elements' outer s, or in no orbital, as between the atoms. Most metals' empty p shells aren't projected on, so their neighbours' counts and shares take in part of that weight."], "structure": {"cell": {"a": 3.602, "c": 7.105}, "sites": [["Nb", "1a", 0, 0, 0], ["Ni", "1c", 0.5, 0.5, 0], ["Ni", "1d", 0.5, 0.5, 0.5], ["Ni", "4i", 0, 0.5, 0.2538], ["Ga", "1b", 0, 0, 0.5]], "relaxed_in": "r²SCAN", "starting_structure": "a calculated one from the Alexandria database"}, "values": {"filled_shells": {"Nb 4d": {"electrons_per_atom": 4.4, "centre_eV": -3.67, "lower_mark_eV": -5.4, "upper_mark_eV": -1.5}, "Ni 3d": {"electrons_per_atom": 8.8, "centre_eV": -2.19, "lower_mark_eV": -4.0, "upper_mark_eV": -0.8}, "Ga 4s": {"electrons_per_atom": 1.3, "centre_eV": -7.66, "lower_mark_eV": -9.9, "upper_mark_eV": -2.8}, "Ga 4p": {"electrons_per_atom": 2.6, "centre_eV": -4.42, "lower_mark_eV": -7.2, "upper_mark_eV": -1.8}}, "states_at_the_fermi_level_per_eV_per_atom": 0.18, "mean_states_per_eV_per_atom_in_ranges_from_the_fermi_level": {"−1.5 to 0 eV": 1.47, "−0.3 to 0 eV": 0.37, "0 to 0.3 eV": 0.17, "0 to 1.5 eV": 0.69}, "shares_at_the_fermi_level_percent": {"Ni 3d": 58, "Ga 4p": 15, "Nb 4d": 12, "Ga 4s": 1, "the rest": 14}, "states_at_the_fermi_level_per_eV_per_atom_of_its_element": {"Nb 4d": 0.17, "Ni 3d": 0.14, "Ga 4s": 0.017, "Ga 4p": 0.21}}, "ground_state": {"method": "r²SCAN", "program": "our DFT code", "energy_above_hull_meV_per_atom": 0, "magnetic_order": "none"}, "notes_on_the_results": {"notes": ["Within 1.5 eV of the Fermi level the density of states, per eV and atom and averaged over about 0.1 eV, is highest (2.65) at −1.35 eV. Within 1.5 eV of the Fermi level it is lowest (0.16) at +0.10 eV."]}, "run_times": {"this_property": ["Our DFT code, r²SCAN single point with density of states (8 atoms, 500 k-points, 3,240-point k-mesh for the density of states): 33 s on 4 vCPUs (AMD EPYC)."]}}